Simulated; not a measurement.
{"formula": "Sr2OI2", "space_group": "Ibam", "property": "band gap under pressure", "method": {"name": "r²SCAN+rVV10, from cells of slightly less and more volume with the shape and atoms relaxed, at 0 K", "program": "dft", "known_error": "In our tests of r²SCAN on nine mostly stiff crystals without moments, the gap's dE/d ln V was on average 1.0 eV from the measured one and its dE/dP 7 meV per GPa, though a soft crystal's error per GPa can be many times that."}, "notes": ["The slopes leave out spin–orbit coupling, which can change them.", "The remaining notes are on the crystal's structure and ground state.", "The gap in r²SCAN+rVV10 is typically 20 to 30% too narrow, by our tests.", "With spin–orbit coupling a gap in r²SCAN+rVV10 is usually too narrow, so it needn't be nearer the real one than the gap without."], "values": {"gap_slope_with_pressure_meV_per_GPa": -143, "gap_slope_with_log_volume_eV": 4.13, "least_direct_gap_slope_with_log_volume_eV": 4.02, "hydrostatic_bulk_modulus_GPa": 28.9}, "structure": {"cell": {"a": 7.379, "b": 13.063, "c": 6.485}, "sites": [["Sr", "8j", 0.1719, 0.0902, 0], ["O", "4a", 0, 0, 0.25], ["I", "8j", 0.1513, 0.3493, 0]], "relaxed_in": "r²SCAN+rVV10", "starting_structure": "a measured one from the Crystallography Open Database"}, "ground_state": {"method": "r²SCAN+rVV10", "program": "dft", "energy_above_hull_meV_per_atom": 0, "band_gap_eV": 3.62, "band_gap_with_spin_orbit_eV": 3.46, "magnetic_order": "none"}, "notes_on_the_results": {"notes": ["With 2% less and more volume (steps of 0.02 in ln V), and the shape and atoms relaxed, the pressure changes by +0.61 and −0.54 GPa, which is a bulk modulus of 28.9 GPa. Each 1% of volume changes a by 0.71%, b by 0.13% and c by 0.16%.", "The r²SCAN+rVV10 gap changes by −83 meV when squeezed and by +82 meV when stretched, so dE/d ln V is 4.13 eV and dE/dP is −143.1 meV per GPa.", "The least direct gap changes by −81 meV when squeezed and by +80 meV when stretched, so its dE/d ln V is 4.02 eV and its dE/dP is −139.3 meV per GPa."]}, "run_times": {"this_property": ["r²SCAN+rVV10 relaxation in a fixed cell, 6 runs (10 atoms, 135 k-points): from 10 s (1 step) to 16 s (4 steps) on 16 vCPUs (AMD EPYC), summing to 76 s.", "r²SCAN+rVV10 single point with band energies, 3 runs (10 atoms, 32 k-points, bands at 41 k-points): 22 to 23 s each on 4 vCPUs (AMD EPYC), summing to 68 s.", "Together these used 25 vCPU-minutes."]}}